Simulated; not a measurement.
{"series": "Scattering at the faces of Ru (hcp), with one adsorbed S in the cell", "what_changes": "the face", "about": "These values are gathered from the members' own records, and the series may have further members that aren't given here. A pair of members is compared in the methods that have both. The methods disagree on it if two put it in opposite orders, each by more than any stated margin, and it's otherwise too close to tell if one is within that margin. Signs are counted likewise. A percentage is null where the mean size is within the margin. Agreement between methods doesn't show that they're right.", "quantities": [{"quantity": "the defect's cross-section, in Å²", "methods_and_checks": ["Plane-wave PAW DFT in the DFT code gave the probabilities with which the face reflects each Bloch state at the Fermi level of a half-infinite crystal into each other one. Boltzmann's equation then gave what that costs a current along the face, with the crystal's own band velocities and one mean free path for all states. Nothing is fitted. Structures were relaxed in r²SCAN (with rVV10 under a sheet), in cells about 1 nm wide, but for steps and ordered layers. A learned potential first relaxed any defects and roughness, and annealed or melted any cover that was laid at random, which may have ordered. All methods share those structures. Faces and their endings were chosen by their geometry, and not by their energies. drift_lost is 0 for a face that keeps every electron's velocity along it, and 1 for a diffuse one, and it passes 1 where electrons are turned back. One minus it is the specularity that gives a thick film the same resistivity under Fuchs' boundary condition on this crystal's own Fermi surface. That isn't the one that the free-electron formula would fit, nor the share that keeps its wavevector. The added resistivity times the thickness is for one such face on a film that is much thicker than the mean free path, and doesn't depend on that path. Both are means over the current's directions in the face, unless one is named. A point defect's cross-section is the rise in drift_lost over the flat bare face's, times the area for each defect. The atoms are frozen. Left out are roughness on scales beyond the cell, any conduction by surface states or by a covering layer itself, collisions while an electron lingers at the face, and a thin film's own quantised bands. This method missed its lab check. The main method differed from 14 measured rises in resistivity of thin single-crystal films, of 6 elemental metals, by a factor of 1.8 on average (all too low), with a guessed roughness or cover and the other face diffuse. In the one magnet it was over fourfold too low. It differed from 12 measured effects of covering or roughening a face by a factor of 2.0 on average, and on differences between one metal's covers did hardly better than predicting none. Nearly all of those measurements are from one laboratory. No compound has a firm check. Earlier calculations of scattering at faces missed too. For adsorbates in eight small cells, a cutoff of 570 eV, a thicker slab and a denser self-consistent mesh each moved drift_lost by at most 1.5%, four times the summed k-points by at most 3% (but one bare face's by 7%), and a deeper and finer relaxation by at most 6%. Cells 1.5 times as wide moved it by at most 3% for four rough faces and by +13% for an oxidised one, and raised four lone adsorbates' cross-sections by 0 to 23%. A smearing of 0.2 eV can itself change a face's reflections. Quantum wave packets, in tight-binding models fitted to DFT, were run on wide unrelaxed films 4 to 10 nm thick, with a lifetime of 15 fs. Their rise over the bulk's resistivity was the following multiple of this model's for the same finite film: 1.07 to 1.4 for rough Cu(111) and Cu(100), 1.4 to 1.6 for rough Rh(111), 1.6 to 2.4 for rough Mo(100), 0.8 to 0.9 for flat Cu(111), 1.2 to 1.3 for flat Rh(111), and 1.6 to 1.9 for flat Mo(100). On flat Cu(100) they gave a rise of 2 to 4%, where this model gives under 0.5%."], "members": [{"member": "Ru(0001)", "note": "It has one in each 101 Å².", "r²SCAN": 34.6, "PBEsol": 34.2, "LAK": 34.8}, {"member": "Ru(10-10), ending in Ru that lies 0.78 Å above the next layer", "note": "It has one in each 92 Å².", "r²SCAN": 18.0, "PBEsol": 17.7, "LAK": 17.9}, {"member": "Ru(11-20)", "note": "It has one in each 80 Å².", "r²SCAN": 8.9, "PBEsol": 8.8, "LAK": 8.7}], "agreement": {"margin": 1.5, "all methods": {"on_each_member's_sign": {"agree": 3, "disagree": 0}, "on_each_pair's_order": {"agree": 3, "disagree": 0}}, "PBEsol against r²SCAN": {"on_each_member's_sign": {"agree": 3, "disagree": 0}, "on_each_pair's_order": {"agree": 3, "disagree": 0}, "mean_difference": -0.267, "mean_absolute_difference_as_percent_of_the_mean_size": 1.3, "mean_absolute_difference_in_changes_between_members_as_percent_of_their_mean_size": 1.2}, "LAK against r²SCAN": {"on_each_member's_sign": {"agree": 3, "disagree": 0}, "on_each_pair's_order": {"agree": 3, "disagree": 0}, "mean_difference": -0.0333, "mean_absolute_difference_as_percent_of_the_mean_size": 0.8, "mean_absolute_difference_in_changes_between_members_as_percent_of_their_mean_size": 1.6}}}, {"quantity": "the rise in resistivity times thickness for one defect on each nm², in µΩ cm nm", "methods_and_checks": ["Plane-wave PAW DFT in the DFT code gave the probabilities with which the face reflects each Bloch state at the Fermi level of a half-infinite crystal into each other one. Boltzmann's equation then gave what that costs a current along the face, with the crystal's own band velocities and one mean free path for all states. Nothing is fitted. Structures were relaxed in r²SCAN (with rVV10 under a sheet), in cells about 1 nm wide, but for steps and ordered layers. A learned potential first relaxed any defects and roughness, and annealed or melted any cover that was laid at random, which may have ordered. All methods share those structures. Faces and their endings were chosen by their geometry, and not by their energies. drift_lost is 0 for a face that keeps every electron's velocity along it, and 1 for a diffuse one, and it passes 1 where electrons are turned back. One minus it is the specularity that gives a thick film the same resistivity under Fuchs' boundary condition on this crystal's own Fermi surface. That isn't the one that the free-electron formula would fit, nor the share that keeps its wavevector. The added resistivity times the thickness is for one such face on a film that is much thicker than the mean free path, and doesn't depend on that path. Both are means over the current's directions in the face, unless one is named. A point defect's cross-section is the rise in drift_lost over the flat bare face's, times the area for each defect. The atoms are frozen. Left out are roughness on scales beyond the cell, any conduction by surface states or by a covering layer itself, collisions while an electron lingers at the face, and a thin film's own quantised bands. This method missed its lab check. The main method differed from 14 measured rises in resistivity of thin single-crystal films, of 6 elemental metals, by a factor of 1.8 on average (all too low), with a guessed roughness or cover and the other face diffuse. In the one magnet it was over fourfold too low. It differed from 12 measured effects of covering or roughening a face by a factor of 2.0 on average, and on differences between one metal's covers did hardly better than predicting none. Nearly all of those measurements are from one laboratory. No compound has a firm check. Earlier calculations of scattering at faces missed too. For adsorbates in eight small cells, a cutoff of 570 eV, a thicker slab and a denser self-consistent mesh each moved drift_lost by at most 1.5%, four times the summed k-points by at most 3% (but one bare face's by 7%), and a deeper and finer relaxation by at most 6%. Cells 1.5 times as wide moved it by at most 3% for four rough faces and by +13% for an oxidised one, and raised four lone adsorbates' cross-sections by 0 to 23%. A smearing of 0.2 eV can itself change a face's reflections. Quantum wave packets, in tight-binding models fitted to DFT, were run on wide unrelaxed films 4 to 10 nm thick, with a lifetime of 15 fs. Their rise over the bulk's resistivity was the following multiple of this model's for the same finite film: 1.07 to 1.4 for rough Cu(111) and Cu(100), 1.4 to 1.6 for rough Rh(111), 1.6 to 2.4 for rough Mo(100), 0.8 to 0.9 for flat Cu(111), 1.2 to 1.3 for flat Rh(111), and 1.6 to 1.9 for flat Mo(100). On flat Cu(100) they gave a rise of 2 to 4%, where this model gives under 0.5%."], "members": [{"member": "Ru(0001)", "note": "It has one in each 101 Å².", "r²SCAN": 2.47, "PBEsol": 2.46, "LAK": 2.5}, {"member": "Ru(10-10), ending in Ru that lies 0.78 Å above the next layer", "note": "It has one in each 92 Å².", "r²SCAN": 1.22, "PBEsol": 1.2, "LAK": 1.21}, {"member": "Ru(11-20)", "note": "It has one in each 80 Å².", "r²SCAN": 0.68, "PBEsol": 0.68, "LAK": 0.67}], "agreement": {"margin": 0.2, "all methods": {"on_each_member's_sign": {"agree": 3, "disagree": 0}, "on_each_pair's_order": {"agree": 3, "disagree": 0}}, "PBEsol against r²SCAN": {"on_each_member's_sign": {"agree": 3, "disagree": 0}, "on_each_pair's_order": {"agree": 3, "disagree": 0}, "mean_difference": -0.01, "mean_absolute_difference_as_percent_of_the_mean_size": 0.7, "mean_absolute_difference_in_changes_between_members_as_percent_of_their_mean_size": 1.1}, "LAK against r²SCAN": {"on_each_member's_sign": {"agree": 3, "disagree": 0}, "on_each_pair's_order": {"agree": 3, "disagree": 0}, "mean_difference": 0.00333, "mean_absolute_difference_as_percent_of_the_mean_size": 1.1, "mean_absolute_difference_in_changes_between_members_as_percent_of_their_mean_size": 2.2}}}]}